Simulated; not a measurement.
{"series": "Reduction of Pt(IV) with only water's ligands, at a net charge of q, to Pt(II), with a proton for each electron", "what_changes": "the net charge q, by protons", "about": "These values are gathered from the members' own records, and the series may have further members that aren't given here. A pair of members is compared in the methods that have both. The methods disagree on it if two put it in opposite orders, each by more than any stated margin, and it's otherwise too close to tell if one is within that margin. Signs are counted likewise. A percentage is null where the mean size is within the margin. Agreement between methods doesn't show that they're right.", "quantities": [{"quantity": "standard potential against the hydrogen electrode, in V, with 12 outer waters", "methods_and_checks": ["Single points in def2-TZVPD and SMD water, with any CCSD(T) in a local approximation (DLPNO) and near its basis limit, on B3LYP-D4's structures and vibrations of the lowest forms that a learned potential proposed, at 25 °C. Any CCSD(T) has ωB97M-V's outer waters. All methods share their arrangements, which scatter by about 6 kJ/mol a solute, so small differences between members may be chance. Against 76 potentials that were measured, or follow from measured constants, ωB97M-V's values with 12 outer waters were 0.20 V off on average (34% of their mean size), with a mean error of +0.12. The other methods' average misses were: PBE0-D3(BJ) 0.19, r²SCAN-D4 0.31, CCSD(T) 0.08 (on 12). Between like-charged cases that differ only in the ion or the ligand, the 104 changes were off by 35% of their measured mean size, and 96% of the 83 of 0.2 V or more had the right sign. Within one oxidation state, the 46 changes were off by 14% of their measured mean size, and 100% of the 35 of 0.2 V or more had the right sign. The check of ωB97M-V, whose marks were 0.3 V, 50% and 85%, was passed."], "members": [{"member": "q = +2", "note": "[Pt(OH)₂(H₂O)₄]²⁺ + 2 H⁺ + 2 e⁻ ⇌ [Pt(H₂O)₄]²⁺ + 2 H₂O.", "ωB97M-V": 1.05, "PBE0-D3(BJ)": 1.02, "r²SCAN-D4": 0.72, "CCSD(T)": 1.01}, {"member": "q = +1", "note": "[Pt(OH)₃(H₂O)₃]⁺ + 2 H⁺ + 2 e⁻ ⇌ [Pt(OH)(H₂O)₃]⁺ + 2 H₂O.", "ωB97M-V": 0.95, "PBE0-D3(BJ)": 0.94, "r²SCAN-D4": 0.67, "CCSD(T)": 0.91}, {"member": "q = 0", "note": "[Pt(OH)₄(H₂O)₂] + 2 H⁺ + 2 e⁻ ⇌ [Pt(OH)₂(H₂O)₂] + 2 H₂O.", "ωB97M-V": 0.93, "PBE0-D3(BJ)": 0.92, "r²SCAN-D4": 0.64, "CCSD(T)": 0.91}, {"member": "q = −1", "note": "[Pt(OH)₅(H₂O)]⁻ + 2 H⁺ + 2 e⁻ ⇌ [Pt(OH)₃(H₂O)]⁻ + 2 H₂O.", "ωB97M-V": 0.84, "PBE0-D3(BJ)": 0.84, "r²SCAN-D4": 0.57, "CCSD(T)": 0.82}, {"member": "q = −2", "note": "[Pt(OH)₆]²⁻ + 2 H⁺ + 2 e⁻ ⇌ [Pt(OH)₄]²⁻ + 2 H₂O.", "ωB97M-V": 0.75, "PBE0-D3(BJ)": 0.77, "r²SCAN-D4": 0.49, "CCSD(T)": 0.73}], "agreement": {"margin": 0.05, "all methods": {"on_each_member's_sign": {"agree": 5, "disagree": 0}, "on_each_pair's_order": {"agree": 8, "disagree": 0, "too_close_to_tell": 2}}, "PBE0-D3(BJ) against ωB97M-V": {"on_each_member's_sign": {"agree": 5, "disagree": 0}, "on_each_pair's_order": {"agree": 9, "disagree": 0, "too_close_to_tell": 1}, "mean_difference": -0.006, "mean_absolute_difference_as_percent_of_the_mean_size": 1.5, "mean_absolute_difference_in_changes_between_members_as_percent_of_their_mean_size": 15.5}, "r²SCAN-D4 against ωB97M-V": {"on_each_member's_sign": {"agree": 5, "disagree": 0}, "on_each_pair's_order": {"agree": 8, "disagree": 0, "too_close_to_tell": 2}, "mean_difference": -0.286, "mean_absolute_difference_as_percent_of_the_mean_size": 31.6, "mean_absolute_difference_in_changes_between_members_as_percent_of_their_mean_size": 22.5}, "CCSD(T) against ωB97M-V": {"on_each_member's_sign": {"agree": 5, "disagree": 0}, "on_each_pair's_order": {"agree": 9, "disagree": 0, "too_close_to_tell": 1}, "mean_difference": -0.028, "mean_absolute_difference_as_percent_of_the_mean_size": 3.1, "mean_absolute_difference_in_changes_between_members_as_percent_of_their_mean_size": 8.5}}}, {"quantity": "standard potential against the hydrogen electrode, in V, with no outer waters", "methods_and_checks": ["Single points in def2-TZVPD and SMD water, with any CCSD(T) in a local approximation (DLPNO) and near its basis limit, on B3LYP-D4's structures and vibrations of the lowest forms that a learned potential proposed, at 25 °C. Each species' form was chosen by ωB97M-V, allowing for outer waters, and so needn't be its lowest without them, or in another method. Against 76 potentials that were measured, or follow from measured constants, ωB97M-V's values with no outer waters were 0.47 V off on average (83% of their mean size), with a mean error of +0.43. The other methods' average misses were: PBE0-D3(BJ) 0.36, r²SCAN-D4 0.27, LC-ωPBE-D3(BJ) 0.44, CCSD(T) 0.29 (on 12). Between like-charged cases that differ only in the ion or the ligand, the 104 changes were off by 29% of their measured mean size, and 99% of the 83 of 0.2 V or more had the right sign. Within one oxidation state, the 46 changes were off by 18% of their measured mean size, and 100% of the 35 of 0.2 V or more had the right sign. The check of ωB97M-V, whose marks were 0.3 V, 50% and 85%, was missed."], "members": [{"member": "q = +2", "note": "[Pt(OH)₂(H₂O)₄]²⁺ + 2 H⁺ + 2 e⁻ ⇌ [Pt(H₂O)₄]²⁺ + 2 H₂O.", "ωB97M-V": 1.27, "PBE0-D3(BJ)": 1.19, "r²SCAN-D4": 0.9, "LC-ωPBE-D3(BJ)": 1.25, "CCSD(T)": 1.23}, {"member": "q = +1", "note": "[Pt(OH)₃(H₂O)₃]⁺ + 2 H⁺ + 2 e⁻ ⇌ [Pt(OH)(H₂O)₃]⁺ + 2 H₂O.", "ωB97M-V": 1.08, "PBE0-D3(BJ)": 1.02, "r²SCAN-D4": 0.75, "LC-ωPBE-D3(BJ)": 1.07, "CCSD(T)": 1.05}, {"member": "q = 0", "note": "[Pt(OH)₄(H₂O)₂] + 2 H⁺ + 2 e⁻ ⇌ [Pt(OH)₂(H₂O)₂] + 2 H₂O.", "ωB97M-V": 1.05, "PBE0-D3(BJ)": 1.01, "r²SCAN-D4": 0.75, "LC-ωPBE-D3(BJ)": 1.03, "CCSD(T)": 1.04}, {"member": "q = −1", "note": "[Pt(OH)₅(H₂O)]⁻ + 2 H⁺ + 2 e⁻ ⇌ [Pt(OH)₃(H₂O)]⁻ + 2 H₂O.", "ωB97M-V": 0.93, "PBE0-D3(BJ)": 0.9, "r²SCAN-D4": 0.64, "LC-ωPBE-D3(BJ)": 0.91, "CCSD(T)": 0.91}, {"member": "q = −2", "note": "[Pt(OH)₆]²⁻ + 2 H⁺ + 2 e⁻ ⇌ [Pt(OH)₄]²⁻ + 2 H₂O.", "ωB97M-V": 0.84, "PBE0-D3(BJ)": 0.8, "r²SCAN-D4": 0.55, "LC-ωPBE-D3(BJ)": 0.82, "CCSD(T)": 0.82}], "agreement": {"margin": 0.05, "all methods": {"on_each_member's_sign": {"agree": 5, "disagree": 0}, "on_each_pair's_order": {"agree": 9, "disagree": 0, "too_close_to_tell": 1}}, "PBE0-D3(BJ) against ωB97M-V": {"on_each_member's_sign": {"agree": 5, "disagree": 0}, "on_each_pair's_order": {"agree": 9, "disagree": 0, "too_close_to_tell": 1}, "mean_difference": -0.05, "mean_absolute_difference_as_percent_of_the_mean_size": 4.8, "mean_absolute_difference_in_changes_between_members_as_percent_of_their_mean_size": 11.9}, "r²SCAN-D4 against ωB97M-V": {"on_each_member's_sign": {"agree": 5, "disagree": 0}, "on_each_pair's_order": {"agree": 9, "disagree": 0, "too_close_to_tell": 1}, "mean_difference": -0.316, "mean_absolute_difference_as_percent_of_the_mean_size": 30.6, "mean_absolute_difference_in_changes_between_members_as_percent_of_their_mean_size": 19.8}, "LC-ωPBE-D3(BJ) against ωB97M-V": {"on_each_member's_sign": {"agree": 5, "disagree": 0}, "on_each_pair's_order": {"agree": 9, "disagree": 0, "too_close_to_tell": 1}, "mean_difference": -0.018, "mean_absolute_difference_as_percent_of_the_mean_size": 1.7, "mean_absolute_difference_in_changes_between_members_as_percent_of_their_mean_size": 2.0}, "CCSD(T) against ωB97M-V": {"on_each_member's_sign": {"agree": 5, "disagree": 0}, "on_each_pair's_order": {"agree": 9, "disagree": 0, "too_close_to_tell": 1}, "mean_difference": -0.024, "mean_absolute_difference_as_percent_of_the_mean_size": 2.3, "mean_absolute_difference_in_changes_between_members_as_percent_of_their_mean_size": 6.9}}}]}